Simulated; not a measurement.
{"material": "amorphous Si₅₄Ca₂₇La₁₉ oxide", "nominal_atomic_percent": {"Ca": 10.25, "La": 7.21, "O": 62.05, "Si": 20.49}, "how_its_cells_were_made": "The learned potential PET-MAD-S 1.6 cooled 6 melts of about 101 atoms (starting temperature 3600 to 4200 K) at 80 to 93 K/ps, with its pressure corrected to DFT's, to 45% of their starting temperature, and then to 300 K in a few ps. VASP, in r²SCAN+rVV10 without spin, then relaxed each glass's atoms and volume at 0 K. Springs kept the hot anions from pairing. So fast a quench leaves more disorder than a real glass has, and the composition may really crystallise or unmix.", "cell": "Number 2 of 6. One cell's values scatter about the glass's.", "atoms_in_the_cell": {"Ca": 11, "La": 6, "O": 62, "Si": 21}, "structure": {"method": "A learned potential's quench, last relaxed in r²SCAN+rVV10 by our DFT code.", "cubic_cell_side_angstrom": 11.189, "positions_angstrom": {"Ca": [[5.21, 6.86, 6.9], [8.65, 0.55, 10.05], [1.48, 3.6, 10.86], [3.41, 9.39, 8.65], [1.13, 5.78, 4.91], [0.7, 0.89, 8.87], [10.99, 9.53, 6.54], [3.29, 8.27, 1.12], [10.55, 6.29, 8.67], [1.98, 0.7, 4.28], [9.11, 6.93, 5.17]], "La": [[7.74, 3.86, 7.1], [6.61, 7.62, 10.57], [0.15, 6.58, 1.06], [4.05, 3.87, 4.87], [0.33, 10.67, 1.19], [6.97, 5.63, 2.59]], "O": [[8.48, 3.15, 10.78], [1.71, 5.31, 8.9], [1.89, 2.88, 7.82], [6.86, 5.21, 0.24], [10.68, 10.38, 9.93], [4.37, 0.46, 11.17], [8.6, 8.96, 3.8], [5.32, 4.42, 7.25], [7.59, 6.28, 6.85], [8.43, 6.97, 9.34], [1.44, 8.23, 2.52], [8.85, 0.38, 3.16], [0.06, 7.82, 4.82], [2.99, 5.77, 3.73], [2.72, 5.03, 6.43], [10.81, 2.54, 9.8], [11.09, 7.69, 10.27], [4.89, 6.73, 2.01], [9.34, 8.1, 7.15], [3.44, 1.84, 5.89], [6.24, 2.64, 0.69], [6.64, 10.63, 4.14], [9.23, 4.36, 8.59], [0.19, 4.97, 6.84], [2.67, 0.31, 7.96], [6.61, 8.29, 8.17], [1.76, 9.42, 10.83], [11.09, 1.84, 2.78], [3.63, 2.56, 1.24], [10.57, 4.96, 10.71], [1.97, 2.98, 3.9], [4.37, 2.25, 8.39], [8.77, 2.96, 2.8], [3.96, 4.53, 9.71], [8.49, 1.47, 7.72], [6.39, 3.56, 9.38], [5.45, 6.11, 4.54], [10.03, 8.79, 1.47], [4.12, 10.7, 4.33], [1.1, 8.98, 8.28], [4.17, 8.87, 6.47], [9.3, 6.65, 2.84], [5.36, 3.88, 2.84], [8.29, 4.68, 4.74], [8.79, 10.87, 5.67], [2.48, 6.28, 11.15], [9.22, 2.35, 5.4], [2.02, 9.43, 5.03], [10.79, 4.1, 4.04], [0.2, 10.32, 3.65], [2.54, 0.21, 2.01], [4.0, 8.24, 3.85], [5.27, 10.12, 1.89], [1.81, 1.35, 10.97], [5.31, 1.35, 2.88], [7.46, 7.89, 1.58], [0.84, 4.23, 1.75], [4.74, 9.11, 10.75], [9.62, 1.02, 0.83], [6.91, 10.57, 10.91], [10.9, 0.63, 6.77], [3.92, 7.04, 8.91]], "Si": [[7.99, 7.51, 7.88], [5.13, 2.63, 1.87], [0.68, 3.3, 3.02], [9.51, 1.57, 2.3], [9.79, 3.74, 9.98], [5.42, 10.43, 0.24], [3.66, 9.27, 5.04], [3.12, 1.74, 7.46], [9.38, 1.04, 6.46], [1.6, 4.48, 7.45], [0.53, 9.09, 9.79], [4.3, 6.68, 3.51], [9.28, 3.53, 4.26], [0.88, 8.89, 3.89], [6.97, 3.71, 10.9], [3.06, 1.07, 0.74], [8.24, 10.52, 4.19], [8.86, 8.16, 2.33], [3.05, 5.94, 9.69], [5.33, 10.97, 3.27], [4.92, 3.74, 8.66]]}}, "density": {"method": "The volume that VASP's r²SCAN+rVV10 gave after the learned potential's quench.", "known_error": "It was 4% from the measured density (root mean square) in 45 oxide glasses and dense films.", "g_per_cm3": 3.39}, "thermal_conductivity": {"method": "Calculated by the harmonic theory of Allen and Feldman, in r²SCAN+rVV10 without spin, by our plane-wave PAW DFT code. That relaxed the cell's atoms again at its volume, to 0.003 eV/Å, and found its force constants by perturbation theory, at 500 eV and Γ. They were interpolated to 4×4×4 wavevectors, with the long-ranged forces of the Born charges. A mode's diffusivity sums its couplings to the others by the heat flux, and we gave that sum's delta function a Gaussian's standard deviation of 1.2 meV, which is four spacings of the lower half of the modes. The modes have Bose–Einstein statistics, and the structure is frozen at every temperature. Anharmonicity, the long free paths of sound waves, any electrons' heat and a film's interfaces are left out.", "known_error": "It usually reads low, and it failed its check on films. For about 55 bulk oxide glasses at room temperature, it gave a median 0.8 of the measured value, and 0.65 to 1.1 for eight in ten. About a quarter of those were measured as diffusivities, which we multiplied by our own heat capacities. For 19 oxide and nitride films the median was 0.8 too, but that range was 0.5 to 1.6, and it predicted the changes between one laboratory's films no better than assuming none. In–Zn and In–Ga–Zn oxides read 0.45 to 0.75, and no oxide of Hf or Zr could be checked. Other temperatures are nearly unchecked, and the cold values can be much lower still, as Si₃N₄'s was at 100 K.", "at_300_k_w_per_m_k": 0.666, "along_x_y_and_z_at_300_k_w_per_m_k": [0.707, 0.661, 0.629], "by_temperature_w_per_m_k": {"100 K": 0.388, "150 K": 0.506, "200 K": 0.58, "250 K": 0.63, "300 K": 0.666, "400 K": 0.714, "500 K": 0.744, "600 K": 0.764}}, "dielectric_response": {"method": "Perturbation theory in r²SCAN+rVV10 by our DFT code, on a shifted 2×2×2 mesh, with the ions' part from the harmonic modes at Γ. One soft mode can dominate that part in a cell.", "known_error": "These weren't themselves checked against measurements. In 356 oxide cells both constants were a median 2% above those of a method in VASP, whose static constant erred by about 25% against measured oxides. That one was 1.6 to 1.8 times too high for five of nine films with much La or Zr, and only 0.4 to 0.6 of the four highest measured constants, those of Nb₂O₅, SrTa₂O₆, LaLuO₃ and a bismuth borate.", "electronic_dielectric_constant": 2.81, "static_dielectric_constant": 8.99, "mean_born_charges_e": {"Ca": 2.4, "La": 3.86, "O": -1.85, "Si": 3.1}}, "run_times": ["r²SCAN+rVV10 relaxation, perturbation theory with a field and Allen–Feldman sums in our DFT code (100 atoms): 452 s on 16 vCPUs (AMD EPYC)."]}